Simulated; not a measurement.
{"formula": "MnScSn2Te5", "space_group": "Cmc2_1", "property": "band gap", "method": {"name": "HSE06, without phonons or spin–orbit coupling", "program": "dft", "known_error": "In our tests HSE06 left no gap in two magnets that are measured to have one of about 1 eV or more."}, "notes": ["The calculation keeps the crystal's symmetry, so it could miss a gap that needs orbitals or charges to order, or atoms to pair.", "The remaining notes are on the crystal's structure and ground state.", "r²SCAN+rVV10 can give a metal moments that are too large, or that the real one lacks, and can choose the wrong order."], "caution": "The crystal's structure or ground state is in some doubt; see the notes after the results.", "structure": {"cell": {"a": 4.181, "b": 19.306, "c": 13.928}, "sites": [["Mn", "4a", 0, 0.0802, 0], ["Sc", "4a", 0, 0.2987, 0.3911], ["Sn", "4a", 0, 0.3353, 0.7294], ["Sn", "4a", 0, 0.429, 0.0449], ["Te", "4a", 0, 0.0006, 0.1559], ["Te", "4a", 0, 0.1491, 0.3785], ["Te", "4a", 0, 0.1863, 0.7472], ["Te", "4a", 0, 0.2139, 0.0395], ["Te", "4a", 0, 0.4595, 0.3909]], "relaxed_in": "r²SCAN+rVV10", "starting_structure": "a calculated one from the Alexandria database"}, "values": {"band_gap_eV": 0.0}, "ground_state": {"method": "r²SCAN+rVV10", "program": "dft", "energy_above_hull_meV_per_atom": 73, "band_gap_eV": 0.0, "band_gap_with_spin_orbit_eV": 0.0, "magnetic_order": "ferromagnetic", "kind_of_order_is_decided_in_this_method": false}, "notes_on_the_results": {"notes": ["Neither spin has a gap at the Fermi level in HSE06.", "The remaining notes are on the crystal's structure and ground state.", "The magnetic order is undecided, since the lowest states are too close to rank with confidence."]}, "run_times": {"this_property": ["HSE06 single point with band energies, 2 runs (18 atoms, 24 k-points, bands at 7 k-points, spin-polarised): 1.7 to 1.9 min each on 32 vCPUs (AMD EPYC).", "PBEsol+U single point, 2 runs (18 atoms, 10 k-points, spin-polarised): 21 to 22 s each on 4 vCPUs (AMD EPYC).", "PBEsol+U search for the lowest filling of the orbitals (18 atoms, 10 k-points, spin-polarised, light settings): 76 s on 4 vCPUs (AMD EPYC).", "Together these used 2.0 vCPU-hours."]}}